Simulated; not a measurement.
{"formula": "IrIn8Bi2", "space_group": "P-1", "property": "plasma frequency and Fermi velocity", "method": {"name": "r²SCAN", "program": "The DFT code and BoltzTraP2 26.3.1", "known_error": "In our tests on 28 metals, its plasma frequencies missed the measured ones by 13% in the median and were mostly too high, most of all in the magnets Fe and FeSn, at 1.7 and 2.6 times the measured."}, "notes": ["BoltzTraP2 interpolated the bands from 3062 irreducible k-points. The sums over the Fermi surface are at 300 K, without spin–orbit coupling. The plasma frequency is Drude's, unscreened. All electrons are taken to have one mean free path λ, which isn't calculated. Correlations that make electrons heavier are left out."], "values": {"plasma_frequency_eV": 3.75, "rms_fermi_velocity_1e5_m_per_s": 6.23, "resistivity_times_mean_free_path_1e-16_ohm_m2": 23.5, "lowest_plasma_frequency_eV": 3.23, "highest_plasma_frequency_eV": 4.39, "resistivity_times_mean_free_path_along_best_axis_1e-16_ohm_m2": 17.5, "resistivity_times_mean_free_path_along_worst_axis_1e-16_ohm_m2": 29.9}, "structure": {"cell": {"a": 6.098, "b": 7.271, "c": 7.55, "alpha": 77.49, "beta": 66.84, "gamma": 88.45}, "sites": [["Ir", "1a", 0, 0, 0], ["In", "2i", 0.0567, 0.8625, 0.356], ["In", "2i", 0.183, 0.6546, 0.9889], ["In", "2i", 0.2958, 0.2398, 0.0509], ["In", "2i", 0.4366, 0.0502, 0.6888], ["Bi", "2i", 0.346, 0.4604, 0.3503]], "relaxed_in": "r²SCAN", "starting_structure": "a calculated one from the Alexandria database"}, "ground_state": {"method": "r²SCAN", "program": "dft", "energy_above_hull_meV_per_atom": 70, "magnetic_order": "none"}, "notes_on_the_results": {"notes": ["The plasma frequency is 4.39 eV at 17° from a, 3.52 at 23° from c and 3.23 at 20° from the normal to the ac plane, with a root mean square of 3.75. On their own k-mesh, these sums have 0.38 states per eV and atom at the Fermi level.", "The resistivity times λ is 17.5 × 10⁻¹⁶ Ω m² at 13° from a, 26.9 at 25° from c and 29.9 at 20° from the normal to the ac plane, with a harmonic mean of 23.5."]}, "run_times": {"this_property": ["r²SCAN single point with band energies, 8 runs (11 atoms, 175 k-points): from 24 s (bands at 141 k-points) to 67 s (bands at 1,531 k-points) on 16 vCPUs (AMD EPYC), summing to 5.6 min.", "BoltzTraP2, band interpolation and Boltzmann transport, 4 runs (11 atoms, 6 bands): from 4 s (141 irreducible k-points) to 46 s (3,062 irreducible k-points) on 4 vCPUs, summing to 62 s.", "Together these used 94 vCPU-minutes."]}}